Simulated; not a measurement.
{"formula": "KEuGeS4", "space_group": "P2_1", "property": "the optical frequencies, with the atoms that move in each", "method": {"name": "lattice dynamics at Γ, starting from the crystal as relaxed in r²SCAN+D3", "program": "our DFT code", "run_in": "r²SCAN+D3", "as_run": ["Our DFT code calculated the vibrations at Γ from displacements in r²SCAN+D3, for the relaxed crystal, in its magnetic order."], "in_general": "The harmonic frequencies at the zone centre of the primitive cell are calculated in the ground state's own method and magnetic order, for a metal or an insulator. They leave out the longitudinal shift, anharmonicity and the rest of the zone, so they can't show that a crystal is stable. Against 15 or more crystals' measurements, r²SCAN's and HSE06's highest frequency was typically 2 or 3% off, more if soft. Our DFT code gives the force constants, or VASP the forces on displaced atoms, from which our own scripts take them. The scripts impose the crystal's symmetry and the acoustic sum rule, and find the modes.", "caveats": ["The ground state's runs didn't search the filling of the open d or f shell, so a state of lower energy, perhaps with a gap, may have been missed."]}, "notes": ["Our DFT code calculated the vibrations at Γ from displacements in r²SCAN+D3, for the relaxed crystal, in its magnetic order."], "values": {"lowest_optical_vibration_at_Γ_in_cm⁻¹": 69, "highest_vibration_at_Γ_without_the_longitudinal_shift_in_cm⁻¹": 409}, "structure": {"cell": {"a": 6.619, "b": 6.668, "c": 8.509, "beta": 107.71}, "sites": [["K", "2a", 0.2351, 0, 0.4363], ["Eu", "2a", 0.2658, 0.9747, 0.9425], ["Ge", "2a", 0.2807, 0.5194, 0.1834], ["S", "2a", 0.0741, 0.5738, 0.9287], ["S", "2a", 0.0841, 0.525, 0.3479], ["S", "2a", 0.474, 0.257, 0.7701], ["S", "2a", 0.4781, 0.2467, 0.212]], "relaxed_in": "r²SCAN+D3", "starting_structure": "a measured one from the Crystallography Open Database"}, "notes_on_the_results": {"notes": ["Optical vibrations at Γ in cm⁻¹, each with the element that has the largest share of its kinetic energy: 69 (48% Eu), 71 (68% K), 73 (49% K), 76 (62% Eu), 77 (44% Eu), 81 (56% K), 81 (31% K), 95 (42% S), 103 (48% K), 106 (43% K), 115 (40% Eu), 117 (64% S), 120 (79% S), 125 (44% K), 133 (47% K), 134 (34% K), 137 (27% K), 143 (96% S), 145 (58% S), 166 (85% S), 175 (92% S), 182 (85% S), 191 (91% S), 195 (90% S), 202 (90% S), 222 (91% S), 225 (84% S), 229 (82% S), 229 (87% S), 237 (90% S), 244 (93% S), 373 (90% S), 374 (70% S), 376 (77% S), 377 (98% S), 391 (69% S), 393 (68% S), 407 (68% S), 409 (68% S).", "Each element's frequency in cm⁻¹, if one of its atoms moved in every primitive cell, all in step, with the other atoms held, as a root mean square over sites and directions: K 102, Eu 107, Ge 244 and S 247. The root mean square of all the frequencies at Γ, with the three acoustic ones as zero, is 216 cm⁻¹."]}, "run_times": {"this_calculation": ["Our DFT code, r²SCAN+D3 finite-difference Γ-point phonons with their ground state (14 atoms, 240 k-points, spin-polarised): 89 min on 16 vCPUs (AMD EPYC)."]}}